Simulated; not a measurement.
{"material": "HfO2 with Sn on 6.25% of the cation sites and uncompensated vacancies on 1.56% of the O sites, stress-free", "series": ["HfO2 with 2 Sn on cation sites and n uncompensated anion vacancies, in a cell of 32 formula units, stress-free: the number n changes", "Fluorite oxides with 2 Sn on cation sites and 1 uncompensated anion vacancy, in a cell of 32 formula units, stress-free: the host changes", "HfO2 with 2 X on cation sites and 1 uncompensated anion vacancy, in a cell of 32 formula units, stress-free: the element X changes", "HfO2 with n Sn on cation sites and 1 uncompensated anion vacancy, in a cell of 32 formula units, stress-free: the number n changes"], "method": "Plane-wave PAW DFT in our DFT code, with static nuclei, in a neutral periodic cell of 32 formula units, Hf30Sn2O63. Structures were searched with the learned potential PET-MAD, which also proposed the steps, and relaxed on r²SCAN+rVV10's forces at the k-point (¼, ¼, ¼). Values in r²SCAN, PBEsol and LDA are each relaxed again in that functional, on its own lattice, and HSE06's are single points on the r²SCAN+rVV10 structures. Energies, gaps and charges are taken on four k-points that include Γ, after a search for lower electronic states, which also tries spin in the main method, and in the others if the gap is narrow. A gap is between the last filled and the first empty level there, a defect's included. The smooth cutoff is centred at 570 eV, or 510 eV in HSE06. The cell's edges are free and its angles held. The polar phase's long axis is a, its polar and spacer layers alternate along b, and its polar axis is c. Space groups are those of the pure oxides. The starting state was tested for a plateau by relaxing its atoms further, towards 0.001 eV/Å, and then its cell if they moved, and any fall of over 0.5 meV per formula unit was kept. The reversed states and any minimum on a route weren't tested so. The cations are in one fixed quasi-random arrangement. Coordinations are Hoppe's effective ones, with their weighted bond lengths. The dopants' and vacancies' sites aren't searched again in the reversed state, so it can differ in energy. Uniform reversal is a climbing elastic band on which the rows of anions along c are held in step, as is the ions' net shift along a and b. The atoms are otherwise free. A barrier is its top over the starting state. That top wasn't tested for a second unstable direction, so a lower way may lie beside it. The polarisation is half the charge that a reversal moves along c, by Berry phases. Those phases, and the images' and the reversed state's energies, are at (¼, ¼, ¼). The steepest slope is the field along c at which the band's own path would run downhill throughout. Nothing is relaxed in a field, so it only estimates the intrinsic coercive field. Real films switch by nuclei and moving walls, at lower fields. The free path holds no atoms, and its barrier depends on the cell's size. It was searched with PET-MAD, on which its way between the saddles rests. The other methods have only the saddle that is highest in the main one.", "known_errors": ["The checks against measurements give mean differences, for r²SCAN+rVV10 unless another method is named. Our marks were set beforehand. A value's is in brackets, and changes between compositions or stresses have to be within 50% of their size, with 80% going the right way.", "The polarisation by the tetragonal route, against spontaneous ones inferred from Y-doped HfO2 films: 12% off on 3 values (mark 20%). This met our marks.", "That polarisation, against √3 times the remanent one of (111) HfO2 films with Ce, Y or Zr: 2.1 times as large on 5 values (mark 20%); the changes are 46% off; 2 of 2 go the right way. This missed our marks. A remanent value counts only the part of a film that is polar and switches.", "The steepest slope of a uniform reversal's energy against its polarisation, on the route where it's least, against the coercive fields along c of (111) HfO2 films with Ce, Y or Zr: 7.7 times as large on 5 values (mark 50%). This missed our marks. Films switch by nuclei and moving walls.", "Barriers have no measured values. Other dopants weren't checked, nor the effects of vacancies or strain.", "VASP's r²SCAN+rVV10 differs by 4% on 22 barriers (of 74 meV per formula unit on average).", "In undoped crystals, on 24 barriers (of 106 meV per formula unit on average), the differences from the RPA are 5% for r²SCAN+rVV10, 7% for r²SCAN, 5% for PBEsol, 9% for LDA and 12% for HSE06.", "The free path is searched twice, the second time harder, and the lower sound one is kept. ", "Our DFT code warns that the Berry phases' mesh is coarse, but 2×2×4 k-points changed 15 polarisations by 0.3% at most.", "Another quasi-random arrangement of the dopants changed 48 uniform barriers by 11% on average, and 37 meV per formula unit at most."], "starting_state": {"r²SCAN+rVV10": {"a_b_c_A": [5.243, 5.008, 5.054], "volume_per_cation_site_A3": 33.18, "by_element": {"Sn": {"coordination": 6.0, "bond_A": 2.202, "bader_charge_e": 2.03}, "Hf": {"coordination": 6.7, "bond_A": 2.128, "bader_charge_e": 2.73}, "O": {"coordination": 3.4, "bond_A": 2.129, "bader_charge_e": -1.36}}, "mean_anion_shifts_from_fluorite_A": {"tetragonal_along_a": 0.353, "polar_along_c": 0.278, "antipolar_along_c": 0.287}}, "gap_eV": {"r²SCAN+rVV10": 3.05, "HSE06": 3.74}}, "uniform_reversal": {"by the tetragonal structure": {"motion": "The threefold oxygens go back through their fluorite sites, and the same layers end polar.", "barrier_meV_per_formula_unit": {"r²SCAN+rVV10": 73.6, "r²SCAN": 70.3, "PBEsol": 68.0, "LDA": 69.6, "HSE06": 65.0}, "polarisation_uC_per_cm2": {"r²SCAN": 46.7, "PBEsol": 49.2, "LDA": 51.9}, "steepest_slope_as_a_field_there_and_back_MV_per_cm": {"r²SCAN+rVV10": [16.3, 12.1], "r²SCAN": [15.6, 11.5], "PBEsol": [15.8, 11.8], "LDA": [16.5, 12.2]}, "reversed_state's_energy_meV_per_formula_unit": {"r²SCAN+rVV10": 29.3, "r²SCAN": 28.4, "PBEsol": 28.0, "LDA": 29.4}, "r²SCAN+rVV10": {"tetragonal_minimum": "a distorted one, in which only 57% of the Hf and Zr that could have eight bonds keep them", "anions'_mean_travel_against_the_cations_A": 0.519, "effective_charge_of_an_anion_over_that_travel_e": -1.99, "images": {"charge_switched_uC_per_cm2": [0.0, 6.5, 13.1, 20.8, 31.7, 38.3, 47.5, 58.0, 71.1, 77.8, 85.2, 92.3, 98.2], "energy_meV_per_formula_unit": [0.0, 8.8, 29.7, 51.7, 61.4, 59.7, 57.0, 64.8, 73.7, 69.9, 55.4, 37.9, 29.3], "largest_force_left_eV_per_A": 0.08}}, "top": {"r²SCAN+rVV10": {"a_b_c_A": [5.226, 5.055, 5.056], "volume_per_cation_site_A3": 33.4, "by_element": {"Sn": {"coordination": 4.8, "bond_A": 2.128, "bader_charge_e": 2.01}, "Hf": {"coordination": 6.2, "bond_A": 2.118, "bader_charge_e": 2.73}, "O": {"bond_A": 2.119, "bader_charge_e": -1.36}}, "mean_anion_shifts_from_fluorite_A": {"tetragonal_along_a": 0.316, "polar_along_c": -0.095, "antipolar_along_c": -0.082}}, "gap_eV": {"r²SCAN+rVV10": 3.44, "HSE06": 4.22}}}, "with the layers changing roles": {"motion": "The spacer layers turn polar as the polar ones turn into spacers. Halfway is the Pbcn structure, or the tetragonal one where the antipolar shift vanishes.", "barrier_meV_per_formula_unit": {"r²SCAN+rVV10": 78.9, "r²SCAN": 53.7, "PBEsol": 78.5, "HSE06": 37.3}, "HSE06_along_the_band": {"about": "The r²SCAN+rVV10 top is image 9, where the start is 0. HSE06 was run on each inner image whose r²SCAN+rVV10 energy over the start is positive and exceeds 80% of HSE06's at that top, and its highest counts as its top. Its own path wasn't relaxed.", "energy_by_image_meV_per_formula_unit": {"2": 23.1, "3": 33.9, "4": 29.6, "5": 7.0, "6": -9.9, "7": 4.2, "8": 24.6, "9": 36.9, "10": 37.3, "11": 20.2}}, "another_way": "In r²SCAN+rVV10 this band keeps an antipolar shift halfway, as the Pbcn structure does. A second band to the same state, begun by the tetragonal structure, has a barrier of 79.1 meV per formula unit.", "polarisation_uC_per_cm2": {"r²SCAN+rVV10": 50.7, "r²SCAN": 48.1, "PBEsol": 50.9, "LDA": 53.8}, "steepest_slope_as_a_field_there_and_back_MV_per_cm": {"r²SCAN+rVV10": [14.3, 11.9], "r²SCAN": [15.2, 16.3], "PBEsol": [14.0, 11.7], "LDA": [18.8, 16.6]}, "reversed_state's_energy_meV_per_formula_unit": {"r²SCAN+rVV10": 19.4, "r²SCAN": 18.2, "PBEsol": 18.9, "LDA": 20.5}, "antipolar_shift_near_halfway_A": {"r²SCAN+rVV10": 0.4, "r²SCAN": 0.4, "PBEsol": 0.4, "LDA": 0.36}, "r²SCAN+rVV10": {"anions'_mean_travel_against_the_cations_A": 0.548, "effective_charge_of_an_anion_over_that_travel_e": -1.95, "images": {"charge_switched_uC_per_cm2": [0.0, 9.3, 20.3, 30.1, 37.6, 46.1, 50.3, 55.1, 60.6, 65.8, 78.8, 91.3, 101.5], "energy_meV_per_formula_unit": [0.0, 12.7, 44.0, 67.4, 73.9, 64.8, 56.4, 63.5, 75.0, 79.0, 62.7, 32.1, 19.4], "largest_force_left_eV_per_A": 0.07}}, "top": {"r²SCAN+rVV10": {"a_b_c_A": [5.501, 4.989, 5.12], "volume_per_cation_site_A3": 35.13, "by_element": {"Sn": {"coordination": 5.3, "bond_A": 2.137, "bader_charge_e": 2.05}, "Hf": {"coordination": 5.8, "bond_A": 2.083, "bader_charge_e": 2.73}, "O": {"coordination": 2.9, "bond_A": 2.085, "bader_charge_e": -1.37}}, "mean_anion_shifts_from_fluorite_A": {"tetragonal_along_a": 0.481, "polar_along_c": -0.087, "antipolar_along_c": 0.316}}, "gap_eV": {"r²SCAN+rVV10": 3.49, "HSE06": 4.19}}}, "across the cation planes": {"motion": "The threefold oxygens go on through a plane of cations, by the Pbcm structure. That moves charge the opposite way to the other two routes.", "barrier_meV_per_formula_unit": {"r²SCAN+rVV10": 155.4, "r²SCAN": 168.9, "PBEsol": 156.8, "LDA": 152.5, "HSE06": 185.3}, "polarisation_uC_per_cm2": {"r²SCAN+rVV10": 68.2, "r²SCAN": 69.8, "PBEsol": 67.9, "LDA": 67.3}, "steepest_slope_as_a_field_there_and_back_MV_per_cm": {"r²SCAN+rVV10": [15.8, 16.5], "r²SCAN": [16.5, 17.7], "PBEsol": [16.0, 17.2], "LDA": [16.3, 17.4]}, "reversed_state's_energy_meV_per_formula_unit": {"r²SCAN+rVV10": 0.1, "r²SCAN": 0.1, "PBEsol": 0.1, "LDA": 0.0}, "r²SCAN+rVV10": {"anions'_mean_travel_against_the_cations_A": 0.688, "effective_charge_of_an_anion_over_that_travel_e": -2.08, "images": {"charge_switched_uC_per_cm2": [0.0, 8.1, 19.7, 34.5, 51.3, 69.3, 86.7, 102.7, 116.9, 128.2, 136.3], "energy_meV_per_formula_unit": [0.0, 10.2, 42.8, 90.8, 136.1, 155.3, 136.4, 91.0, 42.6, 0.1], "largest_force_left_eV_per_A": 0.07}}, "top": {"r²SCAN+rVV10": {"a_b_c_A": [5.262, 4.961, 4.961], "volume_per_cation_site_A3": 32.38, "by_element": {"Sn": {"coordination": 5.4, "bond_A": 2.17, "bader_charge_e": 2.02}, "Hf": {"coordination": 6.1, "bond_A": 2.112, "bader_charge_e": 2.71}, "O": {"bond_A": 2.101, "bader_charge_e": -1.36}}, "mean_anion_shifts_from_fluorite_A": {"tetragonal_along_a": 0.361, "polar_along_c": 0.616, "antipolar_along_c": 0.615}}, "gap_eV": {"r²SCAN+rVV10": 3.2, "HSE06": 3.9}}}}, "easiest_uniform_route": {"r²SCAN+rVV10": "by the tetragonal structure", "r²SCAN": "with the layers changing roles", "PBEsol": "by the tetragonal structure", "LDA": "by the tetragonal structure", "HSE06": "with the layers changing roles"}, "lowest_free_path_found": {"search": "PET-MAD relaxed 14 paths, towards 3 reversed states. The one that was kept, by its r²SCAN+rVV10 top, began as the route by the tetragonal structure, taken as a moving front. It has 2 high summits in PET-MAD, of which r²SCAN+rVV10 refined 1.", "barrier_meV_per_formula_unit": {"r²SCAN+rVV10": 57.7, "r²SCAN": 55.3, "PBEsol": 50.3, "LDA": 49.5}, "r²SCAN+rVV10": {"barrier_eV_per_cell": 1.85, "barrier_over_the_lowest_uniform_one": 0.78, "rows_of_oxygen_at_the_top": {"under a fifth of the way": 0, "on their way": 8, "over four fifths of the way": 0}}, "top": {"r²SCAN+rVV10": {"a_b_c_A": [5.203, 5.064, 5.055], "volume_per_cation_site_A3": 33.3, "by_element": {"Sn": {"coordination": 4.8, "bond_A": 2.126, "bader_charge_e": 2.02}, "Hf": {"coordination": 6.5, "bond_A": 2.128, "bader_charge_e": 2.73}, "O": {"coordination": 3.3, "bond_A": 2.127, "bader_charge_e": -1.36}}, "mean_anion_shifts_from_fluorite_A": {"tetragonal_along_a": 0.297, "polar_along_c": 0.003, "antipolar_along_c": -0.001}}, "gap_eV": {"r²SCAN+rVV10": 3.34, "HSE06": 4.12}}}, "changes": {"from": "HfO2 with Sn on 6.25% of the cation sites, stress-free", "the barrier to uniform reversal by the tetragonal structure, in meV per formula unit": {"r²SCAN+rVV10": -9.4, "r²SCAN": -11.3, "PBEsol": -7.9, "LDA": -5.8, "HSE06": -11.6, "methods_agree_on_the_sign": "yes"}, "the barrier to uniform reversal with the layers changing roles, in meV per formula unit": {"r²SCAN+rVV10": 9.2, "HSE06": 11.5, "methods_agree_on_the_sign": "yes"}, "the barrier to uniform reversal across the cation planes, in meV per formula unit": {"r²SCAN+rVV10": -10.9, "r²SCAN": -11.8, "PBEsol": -11.8, "LDA": -11.7, "HSE06": -12.4, "methods_agree_on_the_sign": "yes"}, "the barrier on the lowest free path found, in meV per formula unit": {"methods_agree_on_the_sign": "yes", "note": "The two paths lead to different reversed states, by different routes, which the methods can rank differently."}, "the polarisation that reverses by the tetragonal structure, in μC/cm²": {"r²SCAN+rVV10": -3.6, "r²SCAN": -3.6, "PBEsol": -3.7, "LDA": -3.7, "methods_agree_on_the_sign": "yes"}, "the polarisation that reverses across the cation planes, in μC/cm²": {"r²SCAN+rVV10": -1.2, "r²SCAN": -1.4, "PBEsol": -1.3, "LDA": -1.3, "methods_agree_on_the_sign": "yes"}}, "r²SCAN+rVV10_structure_at_the_top_by_the_tetragonal_structure": {"cell_A": [[10.453, 0.0, 0.0], [0.0, 10.111, 0.0], [0.0, 0.0, 10.112]], "fractional_positions": {"Sn": "0.9777 0.9748 0.9979; 0.2612 0.5003 0.2738", "Hf": "0.9997 0.0085 0.5231; 0.9950 0.2361 0.2605; 0.0077 0.2468 0.7792; 0.9953 0.5016 0.0311; 0.9950 0.4990 0.5156; 0.0023 0.7566 0.2738; 0.0210 0.7434 0.7722; 0.2592 0.0080 0.2750; 0.2595 0.0094 0.7802; 0.2412 0.2428 0.0312; 0.2400 0.2569 0.5266; 0.2547 0.5016 0.7827; 0.2469 0.7462 0.0295; 0.2420 0.7571 0.5234; 0.4963 0.0049 0.0282; 0.4882 0.0084 0.5314; 0.5077 0.2462 0.2760; 0.5104 0.2576 0.7720; 0.4964 0.5057 0.0220; 0.4895 0.5079 0.5241; 0.5029 0.7466 0.2806; 0.5083 0.7505 0.7717; 0.7505 0.9943 0.2760; 0.7479 0.0142 0.7671; 0.7373 0.2442 0.0215; 0.7472 0.2527 0.5188; 0.7590 0.5021 0.2775; 0.7682 0.5146 0.7753; 0.7380 0.7430 0.0317; 0.7556 0.7557 0.5327", "O": "0.1494 0.1253 0.1604; 0.0977 0.1384 0.4036; 0.1482 0.1231 0.6502; 0.1039 0.1145 0.9018; 0.0865 0.3602 0.1312; 0.1548 0.3909 0.3950; 0.0876 0.3685 0.6369; 0.1632 0.3579 0.8835; 0.1488 0.6178 0.1604; 0.0908 0.6457 0.4166; 0.1558 0.6307 0.6614; 0.1091 0.6158 0.9087; 0.0929 0.8607 0.1258; 0.1529 0.8825 0.3830; 0.0930 0.8686 0.6296; 0.1728 0.8549 0.8725; 0.3970 0.1325 0.1522; 0.3501 0.1337 0.4049; 0.3956 0.1416 0.6534; 0.3545 0.1344 0.9057; 0.3376 0.3916 0.1292; 0.4086 0.3849 0.3824; 0.3369 0.3990 0.6315; 0.4133 0.3937 0.8772; 0.4006 0.6390 0.1386; 0.3457 0.6357 0.3898; 0.4030 0.6499 0.6345; 0.3574 0.6378 0.8906; 0.3417 0.8905 0.1337; 0.4068 0.8834 0.3906; 0.3412 0.8967 0.6343; 0.4214 0.8922 0.8810; 0.6470 0.1105 0.1447; 0.5983 0.1076 0.3931; 0.6453 0.1271 0.6426; 0.5999 0.1232 0.8948; 0.5797 0.3495 0.1140; 0.6644 0.3492 0.3620; 0.5850 0.3622 0.6143; 0.6671 0.3682 0.8693; 0.6469 0.6040 0.1412; 0.5969 0.6038 0.3859; 0.6515 0.6250 0.6446; 0.6084 0.6242 0.8941; 0.5893 0.8600 0.1369; 0.6579 0.8525 0.3865; 0.5995 0.8789 0.6421; 0.6786 0.8753 0.8930; 0.8951 0.1142 0.1355; 0.8486 0.1289 0.3894; 0.8975 0.1383 0.6394; 0.8465 0.1514 0.8796; 0.8377 0.3784 0.1267; 0.9089 0.3824 0.3759; 0.8330 0.3972 0.6216; 0.9193 0.4058 0.8708; 0.8989 0.6193 0.1611; 0.8452 0.6256 0.4094; 0.9067 0.6307 0.6535; 0.8627 0.6550 0.9017; 0.8403 0.8619 0.1516; 0.9026 0.8834 0.3956; 0.8522 0.8845 0.6542"}}, "run_times": ["tighter r²SCAN+rVV10 relaxations of the phases in our DFT code, 5 runs (95 atoms): 63 to 157 s each on 8 vCPUs (AMD EPYC, Intel Xeon).", "one route's r²SCAN+rVV10 relaxations and elastic bands in our DFT code, with starts and steps from PET-MAD, 5 runs (95 atoms): 930 to 2,269 s each on 8 vCPUs (AMD EPYC, Intel Xeon).", "a search for paths with PET-MAD, and its r²SCAN+rVV10 saddles in our DFT code, 2 runs (95 atoms): 877 to 1,119 s each on 16 vCPUs (AMD EPYC).", "r²SCAN+rVV10 single points in our DFT code, with a search for lower electronic states and Bader charges (95 atoms): 2,339 s on 8 vCPUs (Intel Xeon).", "the phases, bands and saddle relaxed again in r²SCAN, in our DFT code, with steps from PET-MAD (95 atoms): 1,725 s on 8 vCPUs (AMD EPYC).", "tighter r²SCAN relaxations of the phases in our DFT code (95 atoms): 284 s on 8 vCPUs (AMD EPYC).", "r²SCAN single points in our DFT code, with a search for lower electronic states (95 atoms): 713 s on 8 vCPUs (AMD EPYC).", "the phases, bands and saddle relaxed again in PBEsol, in our DFT code, with steps from PET-MAD (95 atoms): 1,809 s on 8 vCPUs (Intel Xeon).", "tighter PBEsol relaxations of the phases in our DFT code (95 atoms): 221 s on 8 vCPUs (AMD EPYC).", "PBEsol single points in our DFT code, with a search for lower electronic states (95 atoms): 295 s on 8 vCPUs (Intel Xeon).", "the phases, bands and saddle relaxed again in LDA, in our DFT code, with steps from PET-MAD (95 atoms): 1,997 s on 8 vCPUs (Intel Xeon).", "tighter LDA relaxations of the phases in our DFT code (95 atoms): 257 s on 8 vCPUs (Intel Xeon).", "LDA single points in our DFT code, with a search for lower electronic states (95 atoms): 282 s on 8 vCPUs (Intel Xeon).", "HSE06 single points in our DFT code, with a search for lower electronic states, 2 runs (95 atoms): 77 to 90 s each on one H100.", "r²SCAN+rVV10 single points in our DFT code, with a search for lower electronic states and Berry phases (95 atoms): 1,525 s on 16 vCPUs (AMD EPYC).", "r²SCAN single points in our DFT code, with a search for lower electronic states and Berry phases (95 atoms): 2,138 s on 8 vCPUs (Intel Xeon).", "PBEsol single points in our DFT code, with a search for lower electronic states and Berry phases (95 atoms): 554 s on 8 vCPUs (AMD EPYC).", "LDA single points in our DFT code, with a search for lower electronic states and Berry phases (95 atoms): 521 s on 8 vCPUs (AMD EPYC).", "r²SCAN+rVV10 single points in our DFT code, with a search for lower electronic states (95 atoms): 231 s on 16 vCPUs (Intel Xeon)."]}